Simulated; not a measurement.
{"formula": "YZrCu4Si4", "space_group": "P4/mmm", "property": "plasma frequency and Fermi velocity", "method": {"name": "r²SCAN", "program": "The DFT code and BoltzTraP2 26.3.1", "known_error": "In our tests on 28 metals, its plasma frequencies missed the measured ones by 13% in the median and were mostly too high, most of all in the magnets Fe and FeSn, at 1.7 and 2.6 times the measured."}, "notes": ["BoltzTraP2 interpolated the bands from 845 irreducible k-points. The sums over the Fermi surface are at 300 K, without spin–orbit coupling. The plasma frequency is Drude's, unscreened. All electrons are taken to have one mean free path λ, which isn't calculated. Correlations that make electrons heavier are left out."], "values": {"plasma_frequency_eV": 4.15, "rms_fermi_velocity_1e5_m_per_s": 6.63, "resistivity_times_mean_free_path_1e-16_ohm_m2": 20.1, "lowest_plasma_frequency_eV": 4.11, "highest_plasma_frequency_eV": 4.24, "resistivity_times_mean_free_path_along_best_axis_1e-16_ohm_m2": 18.3, "resistivity_times_mean_free_path_along_worst_axis_1e-16_ohm_m2": 21.1}, "structure": {"cell": {"a": 3.866, "c": 9.962}, "sites": [["Y", "1a", 0, 0, 0], ["Zr", "1d", 0.5, 0.5, 0.5], ["Cu", "4i", 0, 0.5, 0.2536], ["Si", "2g", 0, 0, 0.3851], ["Si", "2h", 0.5, 0.5, 0.1179]], "relaxed_in": "r²SCAN", "starting_structure": "a calculated one, made by putting other elements into a structure from the Materials Project or the Crystallography Open Database and relaxing it with the learned potential PET-OMat"}, "ground_state": {"method": "r²SCAN", "program": "dft", "energy_above_hull_meV_per_atom": 12, "magnetic_order": "none"}, "notes_on_the_results": {"notes": ["The plasma frequency is 4.11 eV in the ab plane and 4.24 along c, with a root mean square of 4.15. On their own k-mesh, these sums have 0.22 states per eV and atom at the Fermi level.", "The resistivity times λ is 21.1 × 10⁻¹⁶ Ω m² in the ab plane and 18.3 along c, with a harmonic mean of 20.1."]}, "run_times": {"this_property": ["r²SCAN single point with band energies (10 atoms, 294 k-points, bands at 60 k-points): 14 s on 4 vCPUs (AMD EPYC).", "r²SCAN single point with band energies, 6 runs (10 atoms, 294 k-points): from 9 s (bands at 140 k-points) to 17 s (bands at 845 k-points) on 16 vCPUs (AMD EPYC), summing to 77 s.", "BoltzTraP2, band interpolation and Boltzmann transport, 4 runs (10 atoms, 4 bands): from 5 s (60 irreducible k-points) to 11 s (845 irreducible k-points) on 4 vCPUs (AMD EPYC), summing to 27 s.", "Together these used 23 vCPU-minutes."]}}